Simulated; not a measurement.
{"material": "W(110) on TiB(210) (FeB structure)", "family": "metal films on borides", "design": {"metal": "W(110)", "substrate": "TiB(210)"}, "interface": "W(110) on TiB(210) (FeB structure)", "metal_structure": "bcc", "model": "A clean film on a clean face, at 0 K. It is strained to a common cell with at least six of its atoms to a layer, and never to a smaller one or a multiple of that, even where the two lattices match, so it usually meets the face at many different sites. The work of adhesion is the work to part them, or twice the metal's surface energy if that is less. The contact angle follows from it by the Young–Dupré equation.", "method": "r²SCAN+rVV10 with PAW at 450 eV, in the DFT code. The learned potential PET-MAD searched for the face's reconstruction and the film's placing, and DFT relaxed the lowest that it found, with the ceramic's lower half held and the film's outer layers rigid. There is no dipole correction. Each material's crystal and surface energy, and an insulator's band edges, were calculated once beforehand, and aren't among this design's timed runs.", "check_against_measurements": {"summary": "The work of adhesion was compared with published wetting, mostly read at second hand (Samsonov 1973, Passerone 2006 and 2007, and others). Nearly all is of liquid drops, whose works were divided by 0.78, the median ratio of the liquids' measured tensions to the calculated surface energies. On 18 pairs, changes were 1.21 J/m² off, against 1.36 for predicting none. All 18 were calculated to wet fully, though 13 were measured at over 90°, perhaps on oxidised faces. Each value is then twice the metal's surface energy, whatever the substrate. With one disputed pair, Cu on TiB₂, the method is no better than predicting no change. The height is unchecked. Those pairs are all on TiB₂, ZrB₂ and HfB₂, so the other borides are unchecked, as are films of Sb, Bi and compounds.", "properties": {"work of adhesion": {"bar": "missed, with an error in a change of 1.21 J/m² where at most 0.45 was allowed, and 55% of signs right where 80% were needed", "least_change_taken_as_resolved": "1.3 J/m²"}}}, "work_of_adhesion_J_per_m2": 5.26, "work_to_part_J_per_m2": 5.26, "work_to_part_before_sides_relax_J_per_m2": 5.9, "work_to_part_by_PET_MAD_J_per_m2": 4.75, "given_back_as_sides_relax_J_per_m2": {"film": 0.39, "ceramic": 0.25}, "contact_angle_degrees": 70, "metal_surface_energy_J_per_m2": 3.91, "ceramic_surface_energy_mean_of_both_faces_J_per_m2": 3.15, "first_layer_above_highest_ceramic_atom_angstrom": 1.72, "first_layer_to_nearest_ceramic_atom": {"W–B": {"least_angstrom": 2.21, "mean_angstrom": 2.41, "film_atoms": 11, "film_atoms_near_the_least": 10, "near_means_within_angstrom": 0.35}, "W–Ti": {"least_angstrom": 2.47, "mean_angstrom": 2.72, "film_atoms": 11, "film_atoms_near_the_least": 6, "near_means_within_angstrom": 0.35}}, "in_the_top_angstrom_of_a_cell_of_the_bare_face": "4 B and 4 Ti", "area_angstrom2": 78.4, "film_principal_strains": [0.0607, -0.0494], "angle_as_laid_between_film_shortest_in_plane_bond_and_face_shortest_repeat_degrees": 17.5, "k_mesh": [3, 3, 1], "crystals": ["TiB is indexed in Pnma, with a = 6.091 Å, b = 3.044 Å, c = 4.550 Å, as DFT relaxed it. It started from the Crystallography Open Database's entry 9008946, which PET-MAD relaxed first."], "structure_relaxed_by_PET_MAD": {"cell_angstrom": [[-8.612, 0.0, 0.0], [0.0, -9.1, 0.0], [0.0, 0.0, 26.736]], "elements": ["B", "B", "B", "B", "Ti", "Ti", "Ti", "Ti", "Ti", "Ti", "Ti", "Ti", "B", "B", "B", "B", "B", "B", "B", "B", "Ti", "Ti", "Ti", "Ti", "Ti", "Ti", "Ti", "Ti", "B", "B", "B", "B", "B", "B", "B", "B", "Ti", "Ti", "Ti", "Ti", "Ti", "Ti", "Ti", "Ti", "B", "B", "B", "B", "B", "B", "B", "B", "Ti", "Ti", "Ti", "Ti", "Ti", "Ti", "Ti", "Ti", "B", "B", "B", "B", "W", "W", "W", "W", "W", "W", "W", "W", "W", "W", "W", "W", "W", "W", "W", "W", "W", "W", "W", "W", "W", "W", "W", "W", "W", "W", "W", "W", "W", "W", "W", "W", "W", "W", "W", "W", "W", "W", "W", "W", "W", "W", "W", "W"], "positions_angstrom": [[-2.519, -2.766, 5.5], [-2.519, -7.316, 5.5], [-6.825, -4.058, 5.5], [-6.825, -8.608, 5.5], [-4.529, -3.98, 5.612], [-4.529, -8.53, 5.612], [-0.222, -2.845, 5.612], [-0.222, -7.394, 5.612], [-1.956, -0.565, 6.034], [-1.956, -5.115, 6.034], [-6.262, -1.71, 6.034], [-6.262, -6.26, 6.034], [-3.867, -1.845, 6.2], [-3.867, -6.395, 6.2], [-8.173, -0.43, 6.2], [-8.173, -4.98, 6.2], [-4.717, -2.724, 7.527], [-4.717, -7.274, 7.527], [-0.411, -4.101, 7.527], [-0.411, -8.651, 7.527], [-6.681, -3.989, 7.739], [-6.681, -8.539, 7.739], [-2.375, -2.836, 7.739], [-2.375, -7.386, 7.739], [-4.078, -0.557, 8.168], [-4.078, -5.107, 8.168], [-8.384, -1.718, 8.168], [-8.384, -6.268, 8.168], [-1.742, -0.454, 8.35], [-1.742, -5.004, 8.35], [-6.048, -1.82, 8.35], [-6.048, -6.37, 8.35], [-6.852, -2.744, 9.704], [-6.861, -7.279, 9.689], [-2.545, -4.102, 9.701], [-2.568, -8.63, 9.694], [-0.213, -4.0, 9.896], [-0.214, -8.532, 9.867], [-4.507, -2.839, 9.879], [-4.54, -7.388, 9.892], [-6.239, -0.584, 10.327], [-6.198, -5.109, 10.368], [-1.933, -1.701, 10.286], [-1.903, -6.262, 10.36], [-3.897, -0.445, 10.512], [-3.861, -4.995, 10.532], [-8.192, -1.847, 10.498], [-8.158, -6.377, 10.534], [-4.626, -4.064, 11.916], [-4.782, -8.676, 11.869], [-0.452, -2.717, 11.816], [-0.375, -7.303, 11.883], [-2.309, -4.075, 12.09], [-2.424, -8.468, 12.043], [-6.667, -2.756, 12.076], [-6.702, -7.454, 12.04], [-8.505, -0.548, 12.313], [-8.278, -5.081, 12.418], [-3.976, -1.742, 12.369], [-4.185, -6.322, 12.361], [-1.774, -1.726, 12.497], [-1.631, -6.346, 12.737], [-6.05, -0.628, 12.674], [-5.949, -4.84, 12.784], [-4.79, -10.982, 14.689], [-7.02, -12.742, 14.637], [-5.161, -8.46, 14.339], [-7.552, -10.148, 14.589], [-9.936, -11.822, 14.414], [-4.047, -13.405, 14.37], [-6.26, -6.124, 14.582], [-8.634, -7.627, 14.289], [-2.146, -9.428, 14.506], [-9.464, -5.186, 14.667], [-2.982, -6.845, 14.584], [-3.06, -11.43, 16.739], [-5.43, -13.112, 16.791], [-3.82, -8.943, 16.769], [-6.202, -10.594, 16.813], [-8.562, -12.252, 16.811], [-2.334, -4.795, 16.775], [-4.64, -6.474, 16.772], [-6.981, -8.111, 16.74], [-9.306, -9.764, 16.746], [-7.804, -5.666, 16.804], [-10.126, -7.308, 16.768], [-4.64, -11.022, 19.0], [-6.989, -12.676, 19.0], [-5.423, -8.54, 19.0], [-7.772, -10.194, 19.0], [-10.121, -11.849, 19.0], [-3.857, -13.503, 19.0], [-6.206, -6.058, 19.0], [-8.555, -7.713, 19.0], [-2.291, -9.367, 19.0], [-9.338, -5.231, 19.0], [-3.074, -6.885, 19.0], [-3.074, -11.435, 21.236], [-5.423, -13.09, 21.236], [-3.857, -8.954, 21.236], [-6.206, -10.608, 21.236], [-8.555, -12.262, 21.236], [-2.291, -4.817, 21.236], [-4.64, -6.472, 21.236], [-6.989, -8.126, 21.236], [-9.338, -9.781, 21.236], [-7.772, -5.644, 21.236], [-10.121, -7.299, 21.236]]}, "structure_relaxed_by_DFT": {"cell_angstrom": [[-8.612, 0.0, 0.0], [0.0, -9.1, 0.0], [0.0, 0.0, 26.736]], "elements": ["B", "B", "B", "B", "Ti", "Ti", "Ti", "Ti", "Ti", "Ti", "Ti", "Ti", "B", "B", "B", "B", "B", "B", "B", "B", "Ti", "Ti", "Ti", "Ti", "Ti", "Ti", "Ti", "Ti", "B", "B", "B", "B", "B", "B", "B", "B", "Ti", "Ti", "Ti", "Ti", "Ti", "Ti", "Ti", "Ti", "B", "B", "B", "B", "B", "B", "B", "B", "Ti", "Ti", "Ti", "Ti", "Ti", "Ti", "Ti", "Ti", "B", "B", "B", "B", "W", "W", "W", "W", "W", "W", "W", "W", "W", "W", "W", "W", "W", "W", "W", "W", "W", "W", "W", "W", "W", "W", "W", "W", "W", "W", "W", "W", "W", "W", "W", "W", "W", "W", "W", "W", "W", "W", "W", "W", "W", "W", "W", "W"], "positions_angstrom": [[-2.519, -2.766, 5.5], [-2.519, -7.316, 5.5], [-6.825, -4.058, 5.5], [-6.825, -8.608, 5.5], [-4.529, -3.98, 5.612], [-4.529, -8.53, 5.612], [-0.222, -2.845, 5.612], [-0.222, -7.394, 5.612], [-1.956, -0.565, 6.034], [-1.956, -5.115, 6.034], [-6.262, -1.71, 6.034], [-6.262, -6.26, 6.034], [-3.867, -1.845, 6.2], [-3.867, -6.395, 6.2], [-8.173, -0.43, 6.2], [-8.173, -4.98, 6.2], [-4.717, -2.724, 7.527], [-4.717, -7.274, 7.527], [-0.411, -4.101, 7.527], [-0.411, -8.651, 7.527], [-6.681, -3.989, 7.739], [-6.681, -8.539, 7.739], [-2.375, -2.836, 7.739], [-2.375, -7.386, 7.739], [-4.078, -0.557, 8.168], [-4.078, -5.107, 8.168], [-8.384, -1.718, 8.168], [-8.384, -6.268, 8.168], [-1.742, -0.454, 8.35], [-1.742, -5.004, 8.35], [-6.048, -1.82, 8.35], [-6.048, -6.37, 8.35], [-6.859, -2.746, 9.695], [-6.872, -7.28, 9.682], [-2.55, -4.106, 9.693], [-2.572, -8.639, 9.689], [-0.23, -3.999, 9.893], [-0.231, -8.536, 9.87], [-4.527, -2.849, 9.872], [-4.564, -7.398, 9.882], [-6.244, -0.577, 10.322], [-6.204, -5.105, 10.357], [-1.929, -1.717, 10.293], [-1.914, -6.271, 10.355], [-3.899, -0.442, 10.504], [-3.87, -4.997, 10.523], [-8.198, -1.859, 10.495], [-8.171, -6.393, 10.53], [-4.628, -4.063, 11.894], [-4.791, -8.676, 11.858], [-0.457, -2.732, 11.814], [-0.391, -7.306, 11.882], [-2.309, -4.083, 12.074], [-2.422, -8.469, 12.02], [-6.634, -2.749, 12.026], [-6.711, -7.485, 12.024], [-8.526, -0.557, 12.32], [-8.266, -5.094, 12.415], [-3.968, -1.75, 12.359], [-4.212, -6.317, 12.36], [-1.778, -1.737, 12.495], [-1.641, -6.351, 12.736], [-6.045, -0.652, 12.678], [-5.944, -4.802, 12.791], [-4.793, -10.954, 14.681], [-7.052, -12.719, 14.601], [-5.192, -8.433, 14.333], [-7.564, -10.122, 14.577], [-9.992, -11.805, 14.438], [-4.048, -13.379, 14.389], [-6.289, -6.096, 14.561], [-8.654, -7.595, 14.308], [-2.179, -9.4, 14.499], [-9.491, -5.161, 14.641], [-3.014, -6.825, 14.565], [-3.088, -11.404, 16.736], [-5.454, -13.081, 16.758], [-3.859, -8.918, 16.731], [-6.242, -10.574, 16.774], [-8.585, -12.23, 16.778], [-2.352, -4.771, 16.746], [-4.67, -6.447, 16.732], [-7.014, -8.09, 16.721], [-9.345, -9.736, 16.716], [-7.82, -5.633, 16.767], [-10.15, -7.279, 16.739], [-4.665, -10.995, 18.968], [-7.014, -12.65, 18.968], [-5.448, -8.514, 18.968], [-7.797, -10.168, 18.968], [-10.146, -11.823, 18.968], [-3.882, -13.477, 18.968], [-6.231, -6.032, 18.968], [-8.58, -7.686, 18.968], [-2.316, -9.341, 18.968], [-9.362, -5.205, 18.968], [-3.099, -6.859, 18.968], [-3.099, -11.409, 21.204], [-5.448, -13.064, 21.204], [-3.882, -8.927, 21.204], [-6.231, -10.582, 21.204], [-8.58, -12.236, 21.204], [-2.316, -4.791, 21.204], [-4.665, -6.446, 21.204], [-7.014, -8.1, 21.204], [-9.362, -9.755, 21.204], [-7.797, -5.618, 21.204], [-10.145, -7.273, 21.204]]}, "notes_on_the_results": {"warnings": ["The ceramic's top, from which the height is taken, is at its highest B, and 0.24 Å above the bare face's. Of the atoms in its outer 1 Å, 3 of 8 B have risen by 0.13 to 0.24 Å and 1 of 8 Ti has sunk by 0.12 Å. The rest have kept their heights within 0.1 Å."]}, "run_times": ["search of a film's placings with PET-MAD (108 atoms): 70 s on 16 vCPUs (AMD EPYC).", "r²SCAN+rVV10 relaxation of a slab, 5 runs (44 to 108 atoms): 48 to 293 s each on 16 vCPUs (AMD EPYC, Intel Xeon)."]}